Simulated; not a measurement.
{"formula": "CoSi2", "space_group": "Cmce", "property": "surface energy and work function", "of": {"face": "(0 0 1)", "terminations": ["2 Si, with Si at 0.48 Å beneath it as cut", "Si, with 2 Co at 0.85 Å beneath it as cut"]}, "method": {"name": "r²SCAN on a slab", "program": "our DFT code", "known_error": "In our r²SCAN tests, work functions were 0.2 eV too low on average and up to 0.7 (37 faces of 16 crystals), and five elements' mean surface energies within 21% of measurement; compounds' are untested."}, "notes": ["The slab has no spin, so any moment that Co would take up at the face is left out.", "The surface stress is rough: in our test on one face of a metal, it went from 0.8 to 1.9 N/m with the mesh and the thickness.", "The cut breaks 29.1 Co–Si (2.31 to 2.35 Å) and 14.5 Si–Si (2.66 to 2.67 Å) bonds per nm², for the two new faces together.", "The slab's two sides differ, so its energy and stress are their means, and any pair of numbers is in the order of the terminations.", "The slab is bare and stoichiometric. A learned potential (PET-OMat) chose its cut and starting positions, from which r²SCAN relaxed it, with its middle held. A reconstruction may have been missed, and no other thickness was tried.", "The remaining notes are on the crystal's structure and ground state.", "r²SCAN puts the magnetic metals Cr, Fe and Co too low in energy beside many of their compounds, so one that has been made can seem unstable, most of all where that element is among its competing phases."], "values": {"mean_surface_energy_J_per_m2": 2.32, "work_function_eV": [4.77, 4.61], "mean_tensile_surface_stress_averaged_over_directions_N_per_m": 0.7, "outer_atoms_move_out_from_slab_middle_A": [{"Si": -0.17}, {"Si": -0.2}]}, "measured": ["Measured on CoSi2 (Fm-3m): work function 4.4 eV (approximate mid-value of reported values).", "Measured on CoSi2 (Fm-3m): work function 4.55 eV (polycrystal).", "Measured on CoSi2 (Fm-3m): work function 4.77 eV (photoemission in ultrahigh vacuum).", "Measured on CoSi2 (Fm-3m): work function 4.4 eV."], "structure": {"cell": {"a": 10.325, "b": 5.329, "c": 5.329}, "sites": [["Co", "8d", 0.1187, 0, 0], ["Si", "8e", 0.25, 0.2459, 0.25], ["Si", "8f", 0, 0.1594, 0.3405]], "relaxed_in": "r²SCAN", "starting_structure": "a calculated one from the Alexandria database", "slab": {"atoms": 24, "thickness_A": 10.7, "surface_cell": {"a": 5.33, "b": 5.81, "gamma": 62.7}}}, "ground_state": {"method": "r²SCAN", "program": "our DFT code", "energy_above_hull_meV_per_atom": 61, "magnetic_order": "none"}, "repeats": [{"of": "a slab", "report": ["VASP repeated this slab, with its atoms where our DFT code left them. Its figures, with our DFT code's in brackets, are: surface energy 2.32 J/m² (2.32 J/m²); surface stress 0.6 N/m (0.7 N/m); work function 4.78 and 4.60 eV (4.77 and 4.61 eV).", "Its runs were for 2 slabs together."]}], "notes_on_the_results": {"notes": ["Another cut of this face gives 2.34 J/m², as the mean of its two sides.", "Another cut of this face gives 2.39 J/m².", "The remaining notes are on the crystal's structure and ground state.", "The crystal lies 61 meV per atom above another structure of this formula, a measured one (COD 1008148) in space group Fm-3m."]}, "run_times": {"this_property": ["The learned potential PET-OMat, first guess at the structure, which DFT may not use (12 atoms): 13 s on 4 vCPUs (AMD EPYC).", "The learned potential PET-OMat, screening and relaxations of candidate slabs, 4 runs (at most 112 atoms): from 50 s (1 face) to 6.9 min (14 faces) on 16 vCPUs (AMD EPYC), summing to 10 min.", "Our DFT code, r²SCAN relaxation in a fixed cell, 6 runs (cell with vacuum): from 24 s (24 atoms, 49 k-points, 5 steps) to 73 s (48 atoms, 28 k-points, 5 steps) on 16 vCPUs (AMD EPYC), summing to 4.5 min.", "Our DFT code, r²SCAN single point, 11 runs: from 13 s (12 atoms, 1,573 k-points) to 64 s (48 atoms, 66 k-points, cell with vacuum) on 16 vCPUs (AMD EPYC), summing to 6.4 min.", "Together these used 5.7 vCPU-hours.", "These runs were for 6 cuts of its faces together."]}}